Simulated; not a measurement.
{"property": "energy of a planar fault", "host": "AlN", "host_structure": "zinc-blende", "fault": "antiphase boundary on (1 1 0)", "series": ["The antiphase boundary on (1 1 0) in zinc-blende crystals", "Planar faults in zinc-blende AlN"], "definition": "The energy is the excess over the perfect crystal, for each unit of the fault's area. The two elements change places across the boundary, so that as built like atoms bond, as many of each. As it relaxed, its two sides moved 0.9 Å sideways from the ideal structure's.", "method": "r²SCAN, with plane waves and PAW, in a periodic cell of 76 atoms with no vacuum, and two boundaries in its 59 Å. The learned potential PET-MAD relaxed 4 shaken starts, and 4 in cells doubled in the plane. r²SCAN relaxed the ideal structure, the potential's lowest and a shake of the best, with the atoms and the cell's third vector free. No atom was added or removed. The plane waves faded out smoothly about a cutoff of 510 eV, with Gaussian smearing of 0.01 eV, and energies are taken to zero width. It was relaxed on 9×6×1 k-points, and its energy is on 15×11×1. The DFT code's search for lower electronic states ran on each final structure, and included magnetic ones. HSE06, PBEsol and LDA repeated it as single points on r²SCAN's structures, at 480, 480 and 480 eV. The structures were scaled by 1.002 for PBEsol and 0.994 for LDA, which brings the pure host to that functional's own volume. HSE06 took the coarser mesh, and its energies add r²SCAN's change from that to the finer one. TASK gave band edges alone. There is no spin–orbit coupling, and no vibration or temperature. Neighbours are listed out to 2.31 Å, or to 1.22 times the nearest one's distance if that is more.", "known_errors": "Boundaries of this sort haven't been checked against measurements. Cells half as long again moved 14 faults' energies by 1.2 mJ/m² (0.5%) on average, and at most by 9 (2.5%). A search with about three times the starts changed none of 19 boundaries drawn at random.", "fault_energy_mJ_per_m2": {"r2SCAN": 6444, "HSE06": 6199, "PBEsol": 5760, "LDA": 5990}, "agreement": "The methods agree on the sign. They span 684, or 11% of their mean size.", "band_edges": {"about": "These are one-electron levels of the repeated cell, with no exciton. Each shift is from the perfect crystal's edge, aligned by the atoms' potentials midway between faults, and a narrowing over the gap means that the bands overlap. r²SCAN looked for the edges at the crystal's valleys and along lines of the plane's zone, and the other functionals took its best k-points, which are in the cell's first two reciprocal vectors. A share is a level's within 4 Å of a fault's middle, where 32% of the atoms lie. A level that the fault binds weakly or repels depends on the faults' spacing. A shift away from the gap comes from the repetition, and a lone fault has none. Against 12 measured falls of an exciton's energy at stacking faults, HSE06's narrowing had a median error of 23% (0.03 eV). It was within 15% for six of seven faults in 4H-SiC and 78% too large for the (4,1) fault, and 31 to 52% too small in GaN, ZnO and GaAs. Other boundaries' levels weren't checked. Cells half as long again moved five narrowings by 0.02 eV (14%) on average, and more than doubled 3C-SiC's, which is polar.", "HSE06": {"perfect_gap_eV": 4.544, "narrowing_eV": 3.353, "last_filled_level": {"shift_eV": 2.804, "share_near_a_fault": 0.99, "k_in_the_plane": [0.5, 0.0]}, "first_empty_level": {"shift_eV": -0.549, "share_near_a_fault": 0.92, "k_in_the_plane": [0.5, 0.0]}}, "r2SCAN": {"perfect_gap_eV": 3.943, "narrowing_eV": 3.109, "last_filled_level": {"shift_eV": 2.571, "share_near_a_fault": 0.99, "k_in_the_plane": [0.5, 0.0]}, "first_empty_level": {"shift_eV": -0.538, "share_near_a_fault": 0.92, "k_in_the_plane": [0.5, 0.0]}}, "TASK": {"perfect_gap_eV": 4.663, "narrowing_eV": 3.694, "last_filled_level": {"shift_eV": 2.839, "share_near_a_fault": 0.99, "k_in_the_plane": [0.5, 0.0]}, "first_empty_level": {"shift_eV": -0.855, "share_near_a_fault": 0.95, "k_in_the_plane": [0.5, 0.0]}}, "agreement_on_the_narrowing": "The methods agree on the sign. They span 0.585, or 17% of their mean size."}, "at_the_fault_r2SCAN": {"energy_for_each_cell_of_the_plane_meV": 5431.4, "area_of_that_cell_ang2": 13.5, "on_the_coarser_mesh_mJ_per_m2": 6443, "expansion_along_the_normal_ang": 0.145, "nearest_inequivalent_atoms": [{"element": "Al", "height_ang": -5.47, "neighbours_ang": "2 N at 1.891, 1 N at 1.897, 1 N at 1.911"}, {"element": "Al", "height_ang": -3.96, "neighbours_ang": "1 N at 1.859, 3 N at 1.889"}, {"element": "N", "height_ang": -3.9, "neighbours_ang": "2 Al at 1.890, 2 Al at 1.909"}, {"element": "N", "height_ang": -2.47, "neighbours_ang": "1 Al at 1.859, 3 Al at 1.879"}, {"element": "Al", "height_ang": -2.35, "neighbours_ang": "2 N at 1.880, 1 N at 1.908, 1 N at 1.974"}, {"element": "Al", "height_ang": -0.87, "neighbours_ang": "1 N at 1.876, 2 N at 1.920"}, {"element": "N", "height_ang": -0.78, "neighbours_ang": "1 N at 1.608, 2 Al at 1.920, 1 Al at 1.974"}]}, "starts_on_the_coarser_mesh_r2SCAN": [{"start": "the ideal structure", "atoms": 76, "energy_mJ_per_m2": 6443, "sideways_move_from_the_ideal_ang": 0.89, "ended": "as the one given"}, {"start": "the potential's lowest", "atoms": 76, "energy_mJ_per_m2": 6443, "sideways_move_from_the_ideal_ang": 0.89}, {"start": "a shake of the best", "atoms": 76, "energy_mJ_per_m2": 6443, "sideways_move_from_the_ideal_ang": 0.89}], "perfect_crystal_r2SCAN": {"space_group": "F-43m (216)", "unstrained_cell_to_which_the_indices_refer": {"a_ang": 4.37, "b_ang": 4.37, "c_ang": 4.37, "alpha": 90.0, "beta": 90.0, "gamma": 90.0}, "bulk_modulus_at_fixed_shape_and_sites_GPa": 210, "unstrained_gap_eV": 3.94, "atoms": [{"element": "Al", "neighbours_ang": "4 N at 1.892", "bader_charge_e": 2.49}, {"element": "N", "neighbours_ang": "4 Al at 1.892", "bader_charge_e": -2.49}]}, "structure_r2SCAN": {"space_group": "Pmma (51)", "cell_ang": [[3.09, 0.0, 0.0], [0.0, 4.37, 0.0], [0.0, 0.0, 59.004]], "atoms_ang": ["Al 1.545 2.631 0.623", "N 0.000 3.724 0.624", "Al 0.000 0.446 2.169", "N 1.545 1.539 2.168", "Al 1.545 2.631 3.712", "N 0.000 3.724 3.716", "Al 0.000 0.447 5.262", "N 1.545 1.539 5.255", "Al 1.545 2.631 6.798", "N 0.000 3.724 6.811", "Al 0.000 0.448 8.362", "N 1.545 1.538 8.334", "Al 1.545 2.634 9.869", "N 0.000 3.721 9.926", "Al 0.000 0.455 11.482", "N 1.545 1.519 11.357", "Al 1.545 2.491 12.962", "N 0.000 3.627 13.050", "N 0.000 -0.349 14.609", "Al 1.545 0.787 14.697", "N 1.545 1.759 16.301", "Al 0.000 2.822 16.177", "N 0.000 -0.443 17.733", "Al 1.545 0.644 17.790", "N 1.545 1.740 19.325", "Al 0.000 2.830 19.297", "N 0.000 -0.447 20.847", "Al 1.545 0.647 20.861", "N 1.545 1.739 22.404", "Al 0.000 2.831 22.397", "N 0.000 -0.446 23.943", "Al 1.545 0.646 23.947", "N 1.545 1.739 25.491", "Al 0.000 2.832 25.489", "N 0.000 -0.446 27.035", "Al 1.545 0.647 27.036", "N 1.545 1.739 28.580", "Al 0.000 2.832 28.580", "N 0.000 -0.446 30.126", "Al 1.545 0.647 30.125", "N 1.545 1.739 31.670", "Al 0.000 2.832 31.671", "N 0.000 -0.446 33.217", "Al 1.545 0.646 33.214", "N 1.545 1.739 34.757", "Al 0.000 2.831 34.764", "N 0.000 -0.447 36.313", "Al 1.545 0.647 36.299", "N 1.545 1.740 37.836", "Al 0.000 2.830 37.864", "N 0.000 -0.443 39.428", "Al 1.545 0.644 39.371", "N 1.545 1.759 40.859", "Al 0.000 2.822 40.983", "N 0.000 -0.349 42.552", "Al 1.545 0.787 42.463", "Al 1.545 2.491 44.199", "N 0.000 3.627 44.111", "Al 0.000 0.455 45.679", "N 1.545 1.519 45.803", "Al 1.545 2.634 47.291", "N 0.000 3.721 47.235", "Al 0.000 0.448 48.799", "N 1.545 1.538 48.827", "Al 1.545 2.631 50.363", "N 0.000 3.724 50.349", "Al 0.000 0.447 51.899", "N 1.545 1.539 51.905", "Al 1.545 2.631 53.448", "N 0.000 3.724 53.445", "Al 0.000 0.446 54.991", "N 1.545 1.539 54.993", "Al 1.545 2.631 56.537", "N 0.000 3.724 56.537", "Al 0.000 0.446 58.082", "N 1.545 1.538 58.082"]}, "notes_on_the_results": {"doubts": ["This boundary is only metastable. In the neutral, unstrained crystal its r²SCAN energy exceeds that of two free faces on its plane."]}, "run_times": ["r²SCAN relaxation of the perfect crystal, in the DFT code (2 atoms): 7 s on 8 vCPUs (AMD EPYC).", "a search of a boundary's structures on the learned potential PET-MAD (76 atoms): 62 s on 16 vCPUs (Intel Xeon).", "r²SCAN relaxation of a fault, with single points of it and of the perfect crystal, in the DFT code (76 atoms): 1,552 s on 16 vCPUs (Intel Xeon).", "HSE06 single points on r²SCAN's structures, in the DFT code (76 atoms): 31 s on one H100.", "PBEsol search for the perfect crystal's volume, in the DFT code (2 atoms): 5 s on 8 vCPUs (Intel Xeon).", "PBEsol single points on r²SCAN's structures, in the DFT code, 2 runs (76 atoms): 35 to 181 s each on 16 vCPUs (AMD EPYC, AMD EPYC 9755).", "LDA search for the perfect crystal's volume, in the DFT code (2 atoms): 5 s on 8 vCPUs (Intel Xeon).", "LDA single points on r²SCAN's structures, in the DFT code, 2 runs (76 atoms): 56 to 202 s each on 16 vCPUs (Intel Xeon).", "TASK single points on r²SCAN's structures, in the DFT code, 2 runs (76 atoms): 99 to 352 s each on 16 vCPUs (Intel Xeon)."]}